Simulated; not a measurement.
{"what": "The least recoil energy that knocks CuCl off a surface, as in sputtering and in the ion step of plasma atomic layer etching", "surface": "bare Cu(110), then modified (added Cl: 12 in the cell, or 16.7 per nm²)", "kick": "It's given to the group CuCl, led by its Cu, with ligands that it shared with its neighbours, along the outward normal. All its atoms get the same velocity, whereas a real collision usually hits one. Of a recoil of the Cu alone, only 64% would be the motion of the group as a whole, so its threshold could be quite different.", "series": "Other records change the material, its ending, the modifier, its coverage, the kicked atoms or the angle.", "method": "Born–Oppenheimer molecular dynamics in plane-wave PAW DFT, with r²SCAN in VASP, a cutoff of 400 eV and no dipole correction. It has a shifted 2×2 mesh, Gaussian smearing of 0.2 eV, whose free energy it follows, and the PAW files Cl and Cu.", "search": "The kicked atoms are given one common velocity, and the rest start still, at 0 K. Velocity Verlet moves them on VASP's forces, with no thermostat and a time step that keeps each move under about 0.1 Å. As bonds stretch, the electrons are solved again from spin-polarised starts, and a lower state is taken. A trial near the threshold then goes back to about where that state became the lower. The energy that it still gains is added to the outward motion of the kicked atoms and their ligands. A trial ends once the leading atom has turned back, or has come clear, with whatever it carries, by 2.5 Å more than the covalent radii's sum and at least 4 Å, or by 0.8 Å less once it's over the whole slab and pulled by under 0.2 eV/Å. One that does neither in 1.6 ps or 700 steps, or that nears the slab's next image, counts as not leaving. One that is clear counts as leaving if it has energy to spare. That is its kinetic energy along the normal, less the binding that remains and the numerical drift of the total energy, of which a hot molecule, or one with atoms that weren't kicked, is charged only its rise's share. The binding comes from the slab and the fragment calculated apart, each neutral and as it stands. Kicks are tried until one that takes it off and one that doesn't lie within 6%. That assumes that a stronger kick never does less, which can fail where the atom runs into others or can take them with it.", "limits": "This is one site and one direction, and counts only the first flight. What leaves is taken to be neutral, and the electrons stay in their lowest state that was found. Their total spin is free to change, which a real flight may be too quick for, and would then cost more. There are no vibrations, which would spread the threshold, and no spin–orbit coupling, which would lower it for a heavy open-shell atom. It isn't the ion energy at which sputtering begins, since an ion passes on only part of its energy, and that has to be turned outwards.", "check_against_measurements": "Three thresholds in r²SCAN were checked against electron-beam damage. A threshold's largest part is the energy to free an atom, which was checked by 24 elements' cohesive energies, without zero-point or spin–orbit terms. In r²SCAN those are a mean of 0.36 eV (6%) off, and the differences between elements 0.51 eV (25%), of which 94% have the right sign. The three thresholds meet the marks that were set beforehand, but those differences miss theirs, of 20%, so a comparison between elemental solids is rough. Cu's own cohesive energy is 3.86 eV, 10.7% over the measured one (Kittel, 2005). Its bonds to other elements weren't checked.", "slab": "Cu₆₄Cl₁₂, over 72 Å². The slab was cut from the bulk crystal, with 8 atomic layers. The lowest 3 are held at the bulk's places. The modified layer is the lowest, in r²SCAN+rVV10 in our DFT code, of those that learned potentials proposed after 12,608 trial structures. A plasma leaves a layer that is less ordered, and often thicker. Its lattice is r²SCAN+rVV10's, from our DFT code. Its free atoms were relaxed in r²SCAN in VASP, to a largest force of 0.04 eV/Å.", "threshold_in_r²SCAN": {"no_threshold": "The search was stopped before any trial had given a result, for want of computing time."}, "the_kicked_atoms": {"about": "In r²SCAN, before the kick. Bonds are judged by distance, up to 1.25 times the covalent radii's sum, but none is counted between a compound's cations, and only one for an H on a non-metal. Bader's charges scatter by about 0.1 e between like atoms.", "kicked_mass_Da": 99.0, "depth_of_the_Cu_under_the_highest_atom_Å": 1.65, "bonds_to_the_rest_Å": {"Cu–Cu": [2.69, 2.69], "Cu–Cl": [2.29, 2.4, 2.4], "Cl–Cu": [2.37, 2.37]}, "bonds_within_the_group_Å": {"Cu–Cl": [2.26]}, "in_the_way": "Going straight, a kicked Cu would pass 1.74 Å from Cl 71. They're 2.40 Å apart at rest, and their covalent radii sum to 2.34. So it probably has to squeeze past, and the threshold may not be a measure of its bonds alone.", "Bader_charges_e": {"the_kicked_Cu": 0.66, "the_whole_group": 0.09, "mean_of_the_atoms_that_hold_it": {"Cl": -0.55, "Cu": 0.59}}}, "frozen_removal_energy": {"about": "The energy to take the kicked atoms far away with every atom frozen, theirs and the slab's, as single points on the r²SCAN structure. The slab and the free atoms are each neutral, and each the lowest that a few starting spins led to. The other methods start from r²SCAN's electronic states, and only rVV10 has long-range dispersion. Nothing relaxes, so it's more than a desorption energy.", "eV": {"r²SCAN": 4.14, "r²SCAN+rVV10": 4.53, "PBEsol": 4.22, "RPBE": 2.37}, "the_methods": "agree that it costs energy", "spread_eV": 2.16, "spread_%_of_r²SCAN's": 52.3, "moments_in_r²SCAN_μB": {"free CuCl": 0, "the slab that is left": 0.18}}, "tests_of_the_method": {"The frozen removal energy in r²SCAN on a Γ-centred 3×5 mesh": {"eV": 4.08, "difference_eV": -0.06, "difference_%": -1.4}}, "structure": {"about": "In Å, with atoms counted from 0.", "cell": [[10.07, 0.0, 0.0], [0.0, 7.121, 0.0], [0.0, 0.0, 28.4]], "symbols": ["Cu", "Cu", "Cu", "Cu", "Cu", "Cu", "Cu", "Cu", "Cu", "Cu", "Cu", "Cu", "Cu", "Cu", "Cu", "Cu", "Cu", "Cu", "Cu", "Cu", "Cu", "Cu", "Cu", "Cu", "Cu", "Cu", "Cu", "Cu", "Cu", "Cu", "Cu", "Cu", "Cu", "Cu", "Cu", "Cu", "Cu", "Cu", "Cu", "Cu", "Cu", "Cu", "Cu", "Cu", "Cl", "Cl", "Cl", "Cl", "Cl", "Cl", "Cu", "Cu", "Cu", "Cu", "Cu", "Cu", "Cu", "Cu", "Cu", "Cu", "Cu", "Cu", "Cu", "Cu", "Cu", "Cu", "Cu", "Cu", "Cu", "Cu", "Cl", "Cl", "Cl", "Cl", "Cl", "Cl"], "positions": [[1.259, 1.78, 2.0], [1.259, 5.34, 2.0], [3.776, 1.78, 2.0], [3.776, 5.34, 2.0], [6.294, 1.78, 2.0], [6.294, 5.34, 2.0], [8.811, 1.78, 2.0], [8.811, 5.34, 2.0], [2.518, 3.56, 3.259], [2.518, 0.0, 3.259], [5.035, 3.56, 3.259], [5.035, 0.0, 3.259], [7.552, 3.56, 3.259], [7.552, 0.0, 3.259], [0.0, 3.56, 3.259], [0.0, 0.0, 3.259], [3.776, 5.34, 4.518], [3.776, 1.78, 4.518], [6.294, 5.34, 4.518], [6.294, 1.78, 4.518], [8.811, 5.34, 4.518], [8.811, 1.78, 4.518], [1.259, 5.34, 4.518], [1.259, 1.78, 4.518], [5.024, 0.0, 5.817], [7.562, 0.0, 5.813], [0.003, 0.0, 5.802], [2.518, 0.0, 5.807], [6.295, 1.78, 7.053], [8.822, 1.78, 7.105], [1.263, 1.78, 7.078], [3.77, 1.78, 7.12], [7.555, 3.56, 8.325], [0.008, 3.56, 8.374], [2.518, 3.56, 8.387], [5.033, 3.56, 8.33], [8.767, 5.341, 9.609], [1.264, 5.34, 9.661], [3.827, 5.34, 9.641], [1.258, 12.465, 12.469], [0.025, 0.0, 10.937], [2.493, 0.0, 10.946], [-0.951, 14.241, 14.996], [7.555, 12.052, 15.046], [1.28, 17.801, 14.026], [9.045, 15.98, 16.649], [3.694, -1.772, 12.017], [6.914, 14.242, 14.379], [-1.202, 12.446, 11.971], [6.293, 7.12, 10.243], [5.024, 3.56, 5.817], [7.562, 3.56, 5.812], [0.003, 3.56, 5.802], [2.518, 3.56, 5.808], [6.295, 5.341, 7.053], [8.822, 5.341, 7.105], [1.263, 5.341, 7.078], [3.77, 5.341, 7.12], [7.555, 7.121, 8.326], [0.009, 7.121, 8.376], [2.519, 7.121, 8.387], [5.034, 7.121, 8.332], [8.767, 8.9, 9.609], [1.264, 8.901, 9.661], [3.827, 8.901, 9.641], [1.258, 16.017, 12.469], [0.029, 3.56, 10.932], [2.497, 3.56, 10.947], [-0.369, 17.802, 15.513], [7.554, 16.431, 15.047], [1.089, 21.361, 14.028], [9.046, 19.623, 16.649], [3.694, 1.772, 12.017], [6.211, 17.802, 14.039], [-1.202, 16.036, 11.971], [6.288, 10.679, 10.236]], "held_atoms": [0, 1, 2, 3, 4, 5, 6, 7, 8, 9, 10, 11, 12, 13, 14, 15, 16, 17, 18, 19, 20, 21, 22, 23], "kicked_atoms": [42, 70], "direction_of_the_kick": [0, 0, 1]}, "run_times": ["r²SCAN relaxation in VASP (76 atoms): 2,418 s on 32 vCPUs (Intel Xeon).", "single point in VASP (r²SCAN), 4 runs (74 to 76 atoms): 342 to 971 s each on 32 vCPUs (AMD EPYC, Intel Xeon).", "single points of a free atom or molecule in VASP, in several spin states (r²SCAN) (2 atoms): 124 s on 16 vCPUs (AMD EPYC).", "single points in VASP (r²SCAN, r²SCAN+rVV10, PBEsol, RPBE), 2 runs (74 to 76 atoms): 449 to 642 s each on 32 vCPUs (AMD EPYC, Intel Xeon).", "single points of a free atom or molecule in VASP, in several spin states (r²SCAN, r²SCAN+rVV10, PBEsol, RPBE) (2 atoms): 141 s on 16 vCPUs (Intel Xeon).", "r²SCAN single point in VASP, with Bader's charges by critic2 (76 atoms): 437 s on 32 vCPUs (AMD EPYC)."]}